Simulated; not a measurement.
{"formula": "YbPt2", "space_group": "Fd-3m", "property": "magnetic ground state among collinear orders", "method": {"name": "r²SCAN", "program": "dft", "known_error": "On compounds of Ce, Yb and the actinides in our tests, it told rightly whether a magnet has a net moment or is an antiferromagnet in 29 of 41, and gave moments to 30 of 43 that have no magnetic order."}, "notes": ["The values leave out spin–orbit coupling.", "r²SCAN binds trivalent Yb too weakly, by about 0.6 eV for each Yb atom beyond its usual error, and divalent YbCl₂ by 0.4, in our tests against measurement. It also puts Yb's filled 4f levels too high, which narrows the gap of a compound of divalent Yb or closes it."], "caution": "Some of these results are doubtful; see the notes after them.", "structure": {"origin_choice": 2, "cell": {"a": 7.617}, "sites": [["Yb", "8a", 0.125, 0.125, 0.125], ["Pt", "16d", 0.5, 0.5, 0.5]], "relaxed_in": "r²SCAN", "starting_structure": "a measured one from the Crystallography Open Database"}, "values": {"magnetic_order": "none", "kind_of_order_is_decided_in_this_method": true, "net_moment_μB_per_formula_unit": 0.0}, "ground_state": {"method": "r²SCAN", "program": "dft", "energy_above_hull_meV_per_atom": 0}, "notes_on_the_results": {"notes": ["Learned potentials relaxed some other structures of this formula and put them higher, and DFT didn't calculate them, so one may still be lower.", "No lower state came from starting with parallel or opposed spins.", "Spin–orbit coupling takes the ground state's density of states at the Fermi level from 1.18 to 1.97 per eV per atom. So large a change may come from a sharp peak, and is then unreliable."]}}